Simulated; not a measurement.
{"material": "amorphous Ta₀.₉Sm₀.₁O₂.₄ on GaN", "family": "amorphous insulators on GaN and silicon carbide", "design": {"channel": "GaN", "host": "Ta", "guest": "Sm", "share": 0.1, "nitrogen": 0}, "what": "one periodic stack of amorphous Ta₀.₉Sm₀.₁O₂.₄ and GaN(0001), with two interfaces", "formula": "Ga120Sm3Ta27H18N120O81", "method": "Quenched from the melt with the learned potential PET-MAD, and partly relaxed in r²SCAN (our DFT code) with the channel's inner planes held. The barriers use this stack's line-up, HSE06 edges for the channel, and dielectric-dependent PBE0 edges for the vibrating glass. The channel is two mirrored halves, whose backs are capped with hydrogen and face each other across a gap.", "check_against_measurements": {"summary": "Barriers for holes were compared with 18 photoemission values from three groups, mostly of simple oxides on GaN. A change of insulator within one group's values was 0.63 eV off, against 1.03 eV for predicting no change, but among the metal oxides alone it was hardly better than predicting no change. Barriers for electrons failed the same check (1.6 eV off, no better than no change), and oxynitrides, the interface's own dipole and the other properties are unchecked.", "properties": {"barrier for holes": {"bar": "missed, with an error in a change of 0.63 eV, where 0.5 was allowed and predicting no change gives 1.03", "least_change_taken_as_resolved": "0.65 eV"}}, "failed": {"barrier for electrons": "an error in a change of 1.63 eV, against a bar of 0.50 and 1.60 for predicting no change"}}, "known_limit": "Against 12 measured cases on GaN and SiC, ten of this method's conduction edges were within about 0.8 eV, as often high as low. MgO's was about 3 eV too low, and that of an oxide of Al and Ti 1.5 eV too high. So a change in the barrier for electrons between insulators was no better than predicting none. Where our DFT code holds a lanthanide's 4f shell in the core, it uses pslibrary's PAW files with an added f projector. That projector was set by agreement with VASP, so a repeat in VASP isn't wholly independent.", "caveats": ["The learned potential treated Sm as Y. DFT has Sm with its 4f shell in the core, so the edges leave out any 4f levels.", "By our own rule, a cell is partly crystallised if its cations' strongest Bragg peak is over half a perfect crystal's. Glassy ones have 0.15 to 0.4 of it, and some lie between.", "The hybrid's gaps of these glasses can miss those of real films by about 2 eV either way. Silica's is 9.9 eV against a measured 8.9 (Afanas'ev and Stesmans, 2000), and MgO's barriers on GaN are 2.3 eV for holes and 0.1 for electrons, against a measured 1.2 and 2.8 (Supardan and colleagues, 2019)."], "against_photoemission": "This very pair wasn't compared. In the check's Ta₂O₅ on GaN, the insulator's conduction edge over the channel's valence edge is 0.78 eV above one group's measured value, and the barrier for holes is 0.44 eV above one group's measured value. This design may miss by another amount.", "quench_ps": 13.8, "partly_crystallised": false, "strongest_bragg_peak_of_the_cations": 0.33, "barriers_ev": {"electrons": 1.248, "holes": 1.271}, "r2scan_gap_at_one_k_point_ev": 2.429, "largest_force_left_ev_angstrom": 0.081, "structure_from_learned_potential": {"lattice_angstrom": [[9.567, 5.524, 0.0], [-9.567, 5.524, 0.0], [0.0, 0.0, 45.994]], "sites_fractional": [["Ga", 0.9952, 0.4983, 0.6096], ["Ga", 0.1639, 0.8368, 0.6104], ["Ga", 0.9972, 0.9981, 0.6091], ["Ga", 0.1648, 0.337, 0.6086], ["Ga", 0.3347, 0.6676, 0.6122], ["Ga", 0.3339, 0.1678, 0.6093], ["Ga", 0.4975, 0.4975, 0.6103], ["Ga", 0.6668, 0.8357, 0.6089], ["Ga", 0.496, 0.9984, 0.6093], ["Ga", 0.6658, 0.3357, 0.6099], ["Ga", 0.8332, 0.6671, 0.6098], ["Ga", 0.8349, 0.168, 0.609], ["N", 0.1664, 0.6681, 0.5985], ["N", 0.3301, 0.9999, 0.5954], ["N", 0.1657, 0.1681, 0.5971], ["N", 0.3341, 0.5033, 0.5964], ["N", 0.4974, 0.8325, 0.5963], ["N", 0.4988, 0.333, 0.5953], ["N", 0.6647, 0.6659, 0.5971], ["N", 0.8334, 0.0016, 0.5948], ["N", 0.6651, 0.1665, 0.5972], ["N", 0.8315, 0.5007, 0.5953], ["N", 0.9985, 0.8327, 0.5952], ["N", 0.9976, 0.3349, 0.5946], ["Ga", 0.167, 0.667, 0.5546], ["Ga", 0.3326, 0.9999, 0.5533], ["Ga", 0.1666, 0.1668, 0.5538], ["Ga", 0.334, 0.5011, 0.5539], ["Ga", 0.4992, 0.8328, 0.5538], ["Ga", 0.5, 0.3333, 0.5534], ["Ga", 0.6666, 0.6663, 0.554], ["Ga", 0.8336, 0.0004, 0.5531], ["Ga", 0.6666, 0.1668, 0.554], ["Ga", 0.8332, 0.5001, 0.5534], ["Ga", 1.0, 0.833, 0.5533], ["Ga", 0.9995, 0.3335, 0.553], ["N", 0.0, 0.5, 0.5396], ["N", 0.1667, 0.8333, 0.5396], ["N", 0.0, 0.0, 0.5396], ["N", 0.1667, 0.3333, 0.5396], ["N", 0.3333, 0.6667, 0.5396], ["N", 0.3333, 0.1667, 0.5396], ["N", 0.5, 0.5, 0.5396], ["N", 0.6667, 0.8333, 0.5396], ["N", 0.5, 0.0, 0.5396], ["N", 0.6667, 0.3333, 0.5396], ["N", 0.8333, 0.6667, 0.5396], ["N", 0.8333, 0.1667, 0.5396], ["Ga", 0.0, 0.5, 0.4971], ["Ga", 0.1667, 0.8333, 0.4971], ["Ga", 0.0, 0.0, 0.4971], ["Ga", 0.1667, 0.3333, 0.4971], ["Ga", 0.3333, 0.6667, 0.4971], ["Ga", 0.3333, 0.1667, 0.4971], ["Ga", 0.5, 0.5, 0.4971], ["Ga", 0.6667, 0.8333, 0.4971], ["Ga", 0.5, 0.0, 0.4971], ["Ga", 0.6667, 0.3333, 0.4971], ["Ga", 0.8333, 0.6667, 0.4971], ["Ga", 0.8333, 0.1667, 0.4971], ["N", 0.1667, 0.6667, 0.4832], ["N", 0.3333, 1.0, 0.4832], ["N", 0.1667, 0.1667, 0.4832], ["N", 0.3333, 0.5, 0.4832], ["N", 0.5, 0.8333, 0.4832], ["N", 0.5, 0.3333, 0.4832], ["N", 0.6667, 0.6667, 0.4832], ["N", 0.8333, 1.0, 0.4832], ["N", 0.6667, 0.1667, 0.4832], ["N", 0.8333, 0.5, 0.4832], ["N", 0.0, 0.8333, 0.4832], ["N", 1.0, 0.3333, 0.4832], ["Ga", 0.1667, 0.6667, 0.4406], ["Ga", 0.3333, 1.0, 0.4406], ["Ga", 0.1667, 0.1667, 0.4406], ["Ga", 0.3333, 0.5, 0.4406], ["Ga", 0.5, 0.8333, 0.4406], ["Ga", 0.5, 0.3333, 0.4406], ["Ga", 0.6667, 0.6667, 0.4406], ["Ga", 0.8333, 1.0, 0.4406], ["Ga", 0.6667, 0.1667, 0.4406], ["Ga", 0.8333, 0.5, 0.4406], ["Ga", 0.0, 0.8333, 0.4406], ["Ga", 1.0, 0.3333, 0.4406], ["N", 0.0, 0.5, 0.4267], ["N", 0.1667, 0.8333, 0.4267], ["N", 0.0, 0.0, 0.4267], ["N", 0.1667, 0.3333, 0.4267], ["N", 0.3333, 0.6667, 0.4267], ["N", 0.3333, 0.1667, 0.4267], ["N", 0.5, 0.5, 0.4267], ["N", 0.6667, 0.8333, 0.4267], ["N", 0.5, 0.0, 0.4267], ["N", 0.6667, 0.3333, 0.4267], ["N", 0.8333, 0.6667, 0.4267], ["N", 0.8333, 0.1667, 0.4267], ["Ga", 0.0, 0.5, 0.3842], ["Ga", 0.1667, 0.8333, 0.3842], ["Ga", 0.0, 0.0, 0.3842], ["Ga", 0.1667, 0.3333, 0.3842], ["Ga", 0.3333, 0.6667, 0.3842], ["Ga", 0.3333, 0.1667, 0.3842], ["Ga", 0.5, 0.5, 0.3842], ["Ga", 0.6667, 0.8333, 0.3842], ["Ga", 0.5, 0.0, 0.3842], ["Ga", 0.6667, 0.3333, 0.3842], ["Ga", 0.8333, 0.6667, 0.3842], ["Ga", 0.8333, 0.1667, 0.3842], ["N", 0.1667, 0.6667, 0.3702], ["N", 0.3333, 1.0, 0.3702], ["N", 0.1667, 0.1667, 0.3702], ["N", 0.3333, 0.5, 0.3702], ["N", 0.5, 0.8333, 0.3702], ["N", 0.5, 0.3333, 0.3702], ["N", 0.6667, 0.6667, 0.3702], ["N", 0.8333, 1.0, 0.3702], ["N", 0.6667, 0.1667, 0.3702], ["N", 0.8333, 0.5, 0.3702], ["N", 0.0, 0.8333, 0.3702], ["N", 1.0, 0.3333, 0.3702], ["H", 0.3333, 1.0, 0.3481], ["H", 0.1667, 0.1667, 0.3481], ["H", 0.3333, 0.5, 0.3481], ["H", 0.5, 0.8333, 0.3481], ["H", 0.6667, 0.6667, 0.3481], ["H", 0.6667, 0.1667, 0.3481], ["H", 0.8333, 0.5, 0.3481], ["H", 0.0, 0.8333, 0.3481], ["H", 1.0, 0.3333, 0.3481], ["Ga", 0.9907, 0.5008, 0.9988], ["Ga", 0.1675, 0.8369, 0.0018], ["Ga", 0.9915, 0.9893, 0.0009], ["Ga", 0.1617, 0.325, 0.9973], ["Ga", 0.3269, 0.6643, 0.9992], ["Ga", 0.3327, 0.1672, 0.0], ["Ga", 0.4969, 0.5066, 0.9988], ["Ga", 0.6607, 0.8331, 0.0009], ["Ga", 0.4974, 0.9969, 0.0023], ["Ga", 0.6646, 0.3318, 0.0008], ["Ga", 0.8255, 0.6614, 0.0014], ["Ga", 0.8303, 0.1633, 0.9993], ["N", 0.1618, 0.6649, 0.0135], ["N", 0.334, 0.0042, 0.0154], ["N", 0.1618, 0.16, 0.0132], ["N", 0.3239, 0.4944, 0.0128], ["N", 0.4926, 0.8287, 0.015], ["N", 0.4974, 0.3373, 0.0127], ["N", 0.6612, 0.6672, 0.0147], ["N", 0.8287, 0.9978, 0.0146], ["N", 0.666, 0.1648, 0.0139], ["N", 0.8277, 0.4977, 0.0155], ["N", 0.9956, 0.8269, 0.0146], ["N", 0.9982, 0.334, 0.0116], ["Ga", 0.1662, 0.666, 0.056], ["Ga", 0.3336, 0.001, 0.0571], ["Ga", 0.1663, 0.1662, 0.056], ["Ga", 0.3318, 0.499, 0.0556], ["Ga", 0.4989, 0.8322, 0.0568], ["Ga", 0.4999, 0.3344, 0.0558], ["Ga", 0.6657, 0.6665, 0.0566], ["Ga", 0.8326, 0.9997, 0.0566], ["Ga", 0.6673, 0.1667, 0.0565], ["Ga", 0.8333, 0.5, 0.057], ["Ga", 0.9994, 0.8324, 0.0568], ["Ga", 0.0005, 0.3339, 0.0552], ["N", 0.0, 0.5, 0.0704], ["N", 0.1667, 0.8333, 0.0704], ["N", 0.0, 0.0, 0.0704], ["N", 0.1667, 0.3333, 0.0704], ["N", 0.3333, 0.6667, 0.0704], ["N", 0.3333, 0.1667, 0.0704], ["N", 0.5, 0.5, 0.0704], ["N", 0.6667, 0.8333, 0.0704], ["N", 0.5, 0.0, 0.0704], ["N", 0.6667, 0.3333, 0.0704], ["N", 0.8333, 0.6667, 0.0704], ["N", 0.8333, 0.1667, 0.0704], ["Ga", 0.0, 0.5, 0.1129], ["Ga", 0.1667, 0.8333, 0.1129], ["Ga", 0.0, 0.0, 0.1129], ["Ga", 0.1667, 0.3333, 0.1129], ["Ga", 0.3333, 0.6667, 0.1129], ["Ga", 0.3333, 0.1667, 0.1129], ["Ga", 0.5, 0.5, 0.1129], ["Ga", 0.6667, 0.8333, 0.1129], ["Ga", 0.5, 0.0, 0.1129], ["Ga", 0.6667, 0.3333, 0.1129], ["Ga", 0.8333, 0.6667, 0.1129], ["Ga", 0.8333, 0.1667, 0.1129], ["N", 0.1667, 0.6667, 0.1269], ["N", 0.3333, 1.0, 0.1269], ["N", 0.1667, 0.1667, 0.1269], ["N", 0.3333, 0.5, 0.1269], ["N", 0.5, 0.8333, 0.1269], ["N", 0.5, 0.3333, 0.1269], ["N", 0.6667, 0.6667, 0.1269], ["N", 0.8333, 1.0, 0.1269], ["N", 0.6667, 0.1667, 0.1269], ["N", 0.8333, 0.5, 0.1269], ["N", 0.0, 0.8333, 0.1269], ["N", 1.0, 0.3333, 0.1269], ["Ga", 0.1667, 0.6667, 0.1694], ["Ga", 0.3333, 1.0, 0.1694], ["Ga", 0.1667, 0.1667, 0.1694], ["Ga", 0.3333, 0.5, 0.1694], ["Ga", 0.5, 0.8333, 0.1694], ["Ga", 0.5, 0.3333, 0.1694], ["Ga", 0.6667, 0.6667, 0.1694], ["Ga", 0.8333, 1.0, 0.1694], ["Ga", 0.6667, 0.1667, 0.1694], ["Ga", 0.8333, 0.5, 0.1694], ["Ga", 0.0, 0.8333, 0.1694], ["Ga", 1.0, 0.3333, 0.1694], ["N", 0.0, 0.5, 0.1833], ["N", 0.1667, 0.8333, 0.1833], ["N", 0.0, 0.0, 0.1833], ["N", 0.1667, 0.3333, 0.1833], ["N", 0.3333, 0.6667, 0.1833], ["N", 0.3333, 0.1667, 0.1833], ["N", 0.5, 0.5, 0.1833], ["N", 0.6667, 0.8333, 0.1833], ["N", 0.5, 0.0, 0.1833], ["N", 0.6667, 0.3333, 0.1833], ["N", 0.8333, 0.6667, 0.1833], ["N", 0.8333, 0.1667, 0.1833], ["Ga", 0.0, 0.5, 0.2259], ["Ga", 0.1667, 0.8333, 0.2259], ["Ga", 0.0, 0.0, 0.2259], ["Ga", 0.1667, 0.3333, 0.2259], ["Ga", 0.3333, 0.6667, 0.2259], ["Ga", 0.3333, 0.1667, 0.2259], ["Ga", 0.5, 0.5, 0.2259], ["Ga", 0.6667, 0.8333, 0.2259], ["Ga", 0.5, 0.0, 0.2259], ["Ga", 0.6667, 0.3333, 0.2259], ["Ga", 0.8333, 0.6667, 0.2259], ["Ga", 0.8333, 0.1667, 0.2259], ["N", 0.1667, 0.6667, 0.2398], ["N", 0.3333, 1.0, 0.2398], ["N", 0.1667, 0.1667, 0.2398], ["N", 0.3333, 0.5, 0.2398], ["N", 0.5, 0.8333, 0.2398], ["N", 0.5, 0.3333, 0.2398], ["N", 0.6667, 0.6667, 0.2398], ["N", 0.8333, 1.0, 0.2398], ["N", 0.6667, 0.1667, 0.2398], ["N", 0.8333, 0.5, 0.2398], ["N", 0.0, 0.8333, 0.2398], ["N", 1.0, 0.3333, 0.2398], ["H", 0.3333, 1.0, 0.262], ["H", 0.1667, 0.1667, 0.262], ["H", 0.3333, 0.5, 0.262], ["H", 0.5, 0.8333, 0.262], ["H", 0.6667, 0.6667, 0.262], ["H", 0.6667, 0.1667, 0.262], ["H", 0.8333, 0.5, 0.262], ["H", 0.0, 0.8333, 0.262], ["H", 1.0, 0.3333, 0.262], ["O", 0.4529, 0.9845, 0.6485], ["O", 0.8524, 0.146, 0.9597], ["Ta", 0.5543, 0.6738, 0.7516], ["O", 0.8826, 0.2046, 0.8533], ["Ta", 0.8203, 0.494, 0.6771], ["O", 0.2423, 0.8808, 0.9104], ["Ta", 0.2996, 0.5891, 0.8754], ["O", 0.9955, 0.2476, 0.9058], ["O", 0.006, 0.179, 0.6927], ["Sm", 0.1382, 0.6816, 0.9339], ["Ta", 0.7818, 0.4779, 0.9332], ["Ta", 0.1498, 0.173, 0.722], ["O", 0.8209, 0.1545, 0.7537], ["O", 0.9688, 0.9657, 0.6484], ["O", 0.6293, 0.8231, 0.9615], ["O", 0.9926, 0.0429, 0.7429], ["O", 0.0667, 0.5109, 0.7911], ["Ta", 0.4785, 0.336, 0.6763], ["O", 0.8816, 0.5795, 0.7726], ["O", 0.1297, 0.5362, 0.9016], ["O", 0.3573, 0.1718, 0.9583], ["O", 0.5672, 0.7205, 0.7921], ["O", 0.1422, 0.3646, 0.647], ["O", 0.2522, 0.1815, 0.8987], ["Ta", 0.3011, 0.2644, 0.7967], ["O", 0.1925, 0.3527, 0.7964], ["O", 0.6524, 0.4554, 0.6969], ["O", 0.6602, 0.3113, 0.7536], ["O", 0.2087, 0.0699, 0.8086], ["O", 0.8615, 0.1706, 0.6493], ["O", 0.9681, 0.5323, 0.9603], ["O", 0.676, 0.8701, 0.7459], ["O", 0.4462, 0.6607, 0.8464], ["O", 0.0248, 0.0381, 0.8553], ["Sm", 0.3989, 0.3577, 0.9271], ["O", 0.8538, 0.8675, 0.6956], ["O", 0.3029, 0.0111, 0.858], ["Sm", 0.657, 0.153, 0.7256], ["O", 0.6651, 0.3637, 0.6494], ["O", 0.1523, 0.0054, 0.698], ["O", 0.4916, 0.3719, 0.7917], ["O", 0.4831, 0.076, 0.9066], ["O", 0.3249, 0.3036, 0.6997], ["O", 0.2508, 0.6639, 0.747], ["Ta", 0.2208, 0.1234, 0.8609], ["O", 0.4676, 0.6747, 0.7126], ["O", 0.15, 0.5069, 0.695], ["Ta", 0.4912, 0.6964, 0.9354], ["O", 0.747, 0.4372, 0.8141], ["O", 0.153, 0.2682, 0.9574], ["O", 0.8695, 0.8287, 0.7764], ["O", 0.6461, 0.5756, 0.7498], ["O", 0.4864, 0.9932, 0.9624], ["O", 0.7259, 0.9967, 0.8044], ["O", 0.1637, 0.4249, 0.8588], ["O", 0.9572, 0.956, 0.9616], ["O", 0.3717, 0.5253, 0.761], ["Ta", 0.3642, 0.0184, 0.94], ["O", 0.6647, 0.72, 0.9152], ["O", 0.1979, 0.87, 0.9627], ["Ta", 0.0389, 0.8975, 0.7934], ["O", 0.7887, 0.648, 0.962], ["O", 0.6929, 0.019, 0.6965], ["Ta", 0.9895, 0.8398, 0.6774], ["O", 0.3499, 0.6756, 0.653], ["Ta", 0.9431, 0.5567, 0.8115], ["Ta", 0.3158, 0.8394, 0.7656], ["O", 0.3247, 0.6715, 0.9585], ["Ta", 0.8422, 0.7956, 0.9308], ["Ta", 0.3873, 0.9198, 0.8783], ["O", 0.1167, 0.3299, 0.7385], ["O", 0.3553, 0.1688, 0.6499], ["Ta", 0.5543, 0.8251, 0.8245], ["O", 0.96, 0.4897, 0.8487], ["O", 0.3207, 0.2875, 0.84], ["Ta", 0.0101, 0.3412, 0.6743], ["O", 0.8595, 0.6674, 0.6496], ["O", 0.476, 0.4605, 0.6497], ["O", 0.688, 0.3426, 0.9617], ["O", 0.3808, 0.5296, 0.9063], ["O", 0.9196, 0.6901, 0.9158], ["O", 0.6177, 0.44, 0.9157], ["O", 0.5235, 0.9499, 0.8499], ["Ta", 0.8109, 0.9951, 0.6735], ["O", 0.9175, 0.9728, 0.9113], ["O", 0.2618, 0.7357, 0.8637], ["Ta", 0.3374, 0.0017, 0.6746], ["Ta", 0.9803, 0.3802, 0.8792], ["O", 0.7211, 0.8743, 0.8499], ["Ta", 0.321, 0.6745, 0.6922], ["Ta", 0.1821, 0.467, 0.7662], ["O", 0.0084, 0.7533, 0.8196], ["Ta", 0.9838, 0.1362, 0.9371], ["O", 0.2591, 0.2019, 0.7559], ["O", 0.8472, 0.3521, 0.6962], ["O", 0.9569, 0.4665, 0.6494], ["O", 0.6799, 0.8689, 0.6479], ["O", 0.4725, 0.5298, 0.9593], ["O", 0.4328, 0.7832, 0.9056], ["Ta", 0.8313, 0.0059, 0.7669], ["O", 0.9529, 0.668, 0.6967], ["O", 0.1589, 0.8731, 0.6508], ["O", 0.4606, 0.9787, 0.7468], ["O", 0.3951, 0.8247, 0.7997], ["Ta", 0.6848, 0.4551, 0.7751], ["O", 0.4752, 0.1578, 0.696], ["O", 0.8522, 0.4002, 0.905], ["Ta", 0.8697, 0.0449, 0.8375], ["O", 0.1605, 0.8719, 0.7678], ["O", 0.9719, 0.053, 0.8016], ["O", 0.3076, 0.8378, 0.6969]]}, "structure_after_r2scan": {"lattice_angstrom": [[9.567, 5.524, 0.0], [-9.567, 5.524, 0.0], [0.0, 0.0, 45.994]], "sites_fractional": [["Ga", 0.9986, 0.4999, 0.6091], ["Ga", 0.168, 0.8367, 0.6096], ["Ga", 0.0014, 0.9992, 0.6095], ["Ga", 0.1683, 0.3386, 0.6083], ["Ga", 0.3394, 0.6684, 0.612], ["Ga", 0.3365, 0.1676, 0.6096], ["Ga", 0.4998, 0.4978, 0.6107], ["Ga", 0.6701, 0.8378, 0.61], ["Ga", 0.499, 0.9992, 0.6091], ["Ga", 0.6679, 0.336, 0.6099], ["Ga", 0.8363, 0.6677, 0.6097], ["Ga", 0.8395, 0.1694, 0.6097], ["N", 0.1706, 0.668, 0.598], ["N", 0.3333, 0.0014, 0.595], ["N", 0.169, 0.1694, 0.5971], ["N", 0.338, 0.5041, 0.5961], ["N", 0.5019, 0.8337, 0.5962], ["N", 0.5011, 0.3336, 0.5955], ["N", 0.6672, 0.6673, 0.5976], ["N", 0.8369, 0.0027, 0.5954], ["N", 0.6695, 0.1678, 0.5974], ["N", 0.8338, 0.5012, 0.5952], ["N", 0.0011, 0.8335, 0.5952], ["N", 0.0004, 0.3358, 0.5947], ["Ga", 0.1677, 0.667, 0.5544], ["Ga", 0.3331, 0.0003, 0.5532], ["Ga", 0.1671, 0.1669, 0.5539], ["Ga", 0.3346, 0.5013, 0.5538], ["Ga", 0.5, 0.833, 0.5538], ["Ga", 0.5001, 0.3335, 0.5535], ["Ga", 0.6666, 0.6666, 0.5543], ["Ga", 0.8338, 0.0005, 0.5534], ["Ga", 0.6673, 0.1671, 0.5541], ["Ga", 0.8332, 0.5002, 0.5533], ["Ga", 0.0001, 0.8332, 0.5533], ["Ga", 0.9996, 0.3335, 0.553], ["N", 0.0, 0.5, 0.5396], ["N", 0.1667, 0.8333, 0.5396], ["N", 0.0, 0.0, 0.5396], ["N", 0.1667, 0.3333, 0.5396], ["N", 0.3333, 0.6667, 0.5396], ["N", 0.3333, 0.1667, 0.5396], ["N", 0.5, 0.5, 0.5396], ["N", 0.6667, 0.8333, 0.5396], ["N", 0.5, 0.0, 0.5396], ["N", 0.6667, 0.3333, 0.5396], ["N", 0.8333, 0.6667, 0.5396], ["N", 0.8333, 0.1667, 0.5396], ["Ga", 0.0, 0.5, 0.4971], ["Ga", 0.1667, 0.8333, 0.4971], ["Ga", 0.0, 0.0, 0.4971], ["Ga", 0.1667, 0.3333, 0.4971], ["Ga", 0.3333, 0.6667, 0.4971], ["Ga", 0.3333, 0.1667, 0.4971], ["Ga", 0.5, 0.5, 0.4971], ["Ga", 0.6667, 0.8333, 0.4971], ["Ga", 0.5, 0.0, 0.4971], ["Ga", 0.6667, 0.3333, 0.4971], ["Ga", 0.8333, 0.6667, 0.4971], ["Ga", 0.8333, 0.1667, 0.4971], ["N", 0.1667, 0.6667, 0.4832], ["N", 0.3333, 1.0, 0.4832], ["N", 0.1667, 0.1667, 0.4832], ["N", 0.3333, 0.5, 0.4832], ["N", 0.5, 0.8333, 0.4832], ["N", 0.5, 0.3333, 0.4832], ["N", 0.6667, 0.6667, 0.4832], ["N", 0.8333, 1.0, 0.4832], ["N", 0.6667, 0.1667, 0.4832], ["N", 0.8333, 0.5, 0.4832], ["N", 0.0, 0.8333, 0.4832], ["N", 1.0, 0.3333, 0.4832], ["Ga", 0.1667, 0.6667, 0.4406], ["Ga", 0.3333, 1.0, 0.4406], ["Ga", 0.1667, 0.1667, 0.4406], ["Ga", 0.3333, 0.5, 0.4406], ["Ga", 0.5, 0.8333, 0.4406], ["Ga", 0.5, 0.3333, 0.4406], ["Ga", 0.6667, 0.6667, 0.4406], ["Ga", 0.8333, 1.0, 0.4406], ["Ga", 0.6667, 0.1667, 0.4406], ["Ga", 0.8333, 0.5, 0.4406], ["Ga", 0.0, 0.8333, 0.4406], ["Ga", 1.0, 0.3333, 0.4406], ["N", 0.0, 0.5, 0.4267], ["N", 0.1667, 0.8333, 0.4267], ["N", 0.0, 0.0, 0.4267], ["N", 0.1667, 0.3333, 0.4267], ["N", 0.3333, 0.6667, 0.4267], ["N", 0.3333, 0.1667, 0.4267], ["N", 0.5, 0.5, 0.4267], ["N", 0.6667, 0.8333, 0.4267], ["N", 0.5, 0.0, 0.4267], ["N", 0.6667, 0.3333, 0.4267], ["N", 0.8333, 0.6667, 0.4267], ["N", 0.8333, 0.1667, 0.4267], ["Ga", 0.0, 0.5, 0.3842], ["Ga", 0.1667, 0.8333, 0.3842], ["Ga", 0.0, 0.0, 0.3842], ["Ga", 0.1667, 0.3333, 0.3842], ["Ga", 0.3333, 0.6667, 0.3842], ["Ga", 0.3333, 0.1667, 0.3842], ["Ga", 0.5, 0.5, 0.3842], ["Ga", 0.6667, 0.8333, 0.3842], ["Ga", 0.5, 0.0, 0.3842], ["Ga", 0.6667, 0.3333, 0.3842], ["Ga", 0.8333, 0.6667, 0.3842], ["Ga", 0.8333, 0.1667, 0.3842], ["N", 0.1667, 0.6667, 0.3702], ["N", 0.3333, 1.0, 0.3702], ["N", 0.1667, 0.1667, 0.3702], ["N", 0.3333, 0.5, 0.3702], ["N", 0.5, 0.8333, 0.3702], ["N", 0.5, 0.3333, 0.3702], ["N", 0.6667, 0.6667, 0.3702], ["N", 0.8333, 1.0, 0.3702], ["N", 0.6667, 0.1667, 0.3702], ["N", 0.8333, 0.5, 0.3702], ["N", 0.0, 0.8333, 0.3702], ["N", 1.0, 0.3333, 0.3702], ["H", 0.3333, 1.0, 0.3481], ["H", 0.1667, 0.1667, 0.3481], ["H", 0.3333, 0.5, 0.3481], ["H", 0.5, 0.8333, 0.3481], ["H", 0.6667, 0.6667, 0.3481], ["H", 0.6667, 0.1667, 0.3481], ["H", 0.8333, 0.5, 0.3481], ["H", 0.0, 0.8333, 0.3481], ["H", 1.0, 0.3333, 0.3481], ["Ga", 0.9941, 0.5009, 0.9996], ["Ga", 0.1705, 0.8388, 0.0013], ["Ga", 0.9944, 0.9905, 0.0015], ["Ga", 0.1642, 0.3251, 0.9985], ["Ga", 0.332, 0.6651, 0.9994], ["Ga", 0.335, 0.1673, 0.9998], ["Ga", 0.4998, 0.5053, 0.999], ["Ga", 0.6641, 0.8338, 0.0016], ["Ga", 0.4994, 0.9974, 0.002], ["Ga", 0.6668, 0.3341, 0.9997], ["Ga", 0.8289, 0.6624, 0.0011], ["Ga", 0.8331, 0.1639, 0.9992], ["N", 0.166, 0.6668, 0.0131], ["N", 0.3364, 0.0046, 0.0153], ["N", 0.1647, 0.1599, 0.0137], ["N", 0.3277, 0.4951, 0.013], ["N", 0.4959, 0.8301, 0.0151], ["N", 0.4996, 0.3369, 0.0128], ["N", 0.6646, 0.6672, 0.0146], ["N", 0.8316, 0.9991, 0.0147], ["N", 0.6684, 0.167, 0.0132], ["N", 0.8297, 0.498, 0.0152], ["N", 0.9985, 0.8274, 0.0146], ["N", 0.0004, 0.3338, 0.0122], ["Ga", 0.1668, 0.6665, 0.0559], ["Ga", 0.3337, 0.0011, 0.057], ["Ga", 0.1669, 0.166, 0.0562], ["Ga", 0.3324, 0.4992, 0.0558], ["Ga", 0.4991, 0.8325, 0.0569], ["Ga", 0.5001, 0.3342, 0.0558], ["Ga", 0.6662, 0.6664, 0.0566], ["Ga", 0.8329, 0.0001, 0.0567], ["Ga", 0.6675, 0.1672, 0.0561], ["Ga", 0.8329, 0.4998, 0.0568], ["Ga", 0.9997, 0.8323, 0.0568], ["Ga", 0.0004, 0.3336, 0.0555], ["N", 0.0, 0.5, 0.0704], ["N", 0.1667, 0.8333, 0.0704], ["N", 0.0, 0.0, 0.0704], ["N", 0.1667, 0.3333, 0.0704], ["N", 0.3333, 0.6667, 0.0704], ["N", 0.3333, 0.1667, 0.0704], ["N", 0.5, 0.5, 0.0704], ["N", 0.6667, 0.8333, 0.0704], ["N", 0.5, 0.0, 0.0704], ["N", 0.6667, 0.3333, 0.0704], ["N", 0.8333, 0.6667, 0.0704], ["N", 0.8333, 0.1667, 0.0704], ["Ga", 0.0, 0.5, 0.1129], ["Ga", 0.1667, 0.8333, 0.1129], ["Ga", 0.0, 0.0, 0.1129], ["Ga", 0.1667, 0.3333, 0.1129], ["Ga", 0.3333, 0.6667, 0.1129], ["Ga", 0.3333, 0.1667, 0.1129], ["Ga", 0.5, 0.5, 0.1129], ["Ga", 0.6667, 0.8333, 0.1129], ["Ga", 0.5, 0.0, 0.1129], ["Ga", 0.6667, 0.3333, 0.1129], ["Ga", 0.8333, 0.6667, 0.1129], ["Ga", 0.8333, 0.1667, 0.1129], ["N", 0.1667, 0.6667, 0.1269], ["N", 0.3333, 1.0, 0.1269], ["N", 0.1667, 0.1667, 0.1269], ["N", 0.3333, 0.5, 0.1269], ["N", 0.5, 0.8333, 0.1269], ["N", 0.5, 0.3333, 0.1269], ["N", 0.6667, 0.6667, 0.1269], ["N", 0.8333, 1.0, 0.1269], ["N", 0.6667, 0.1667, 0.1269], ["N", 0.8333, 0.5, 0.1269], ["N", 0.0, 0.8333, 0.1269], ["N", 1.0, 0.3333, 0.1269], ["Ga", 0.1667, 0.6667, 0.1694], ["Ga", 0.3333, 1.0, 0.1694], ["Ga", 0.1667, 0.1667, 0.1694], ["Ga", 0.3333, 0.5, 0.1694], ["Ga", 0.5, 0.8333, 0.1694], ["Ga", 0.5, 0.3333, 0.1694], ["Ga", 0.6667, 0.6667, 0.1694], ["Ga", 0.8333, 1.0, 0.1694], ["Ga", 0.6667, 0.1667, 0.1694], ["Ga", 0.8333, 0.5, 0.1694], ["Ga", 0.0, 0.8333, 0.1694], ["Ga", 1.0, 0.3333, 0.1694], ["N", 0.0, 0.5, 0.1833], ["N", 0.1667, 0.8333, 0.1833], ["N", 0.0, 0.0, 0.1833], ["N", 0.1667, 0.3333, 0.1833], ["N", 0.3333, 0.6667, 0.1833], ["N", 0.3333, 0.1667, 0.1833], ["N", 0.5, 0.5, 0.1833], ["N", 0.6667, 0.8333, 0.1833], ["N", 0.5, 0.0, 0.1833], ["N", 0.6667, 0.3333, 0.1833], ["N", 0.8333, 0.6667, 0.1833], ["N", 0.8333, 0.1667, 0.1833], ["Ga", 0.0, 0.5, 0.2259], ["Ga", 0.1667, 0.8333, 0.2259], ["Ga", 0.0, 0.0, 0.2259], ["Ga", 0.1667, 0.3333, 0.2259], ["Ga", 0.3333, 0.6667, 0.2259], ["Ga", 0.3333, 0.1667, 0.2259], ["Ga", 0.5, 0.5, 0.2259], ["Ga", 0.6667, 0.8333, 0.2259], ["Ga", 0.5, 0.0, 0.2259], ["Ga", 0.6667, 0.3333, 0.2259], ["Ga", 0.8333, 0.6667, 0.2259], ["Ga", 0.8333, 0.1667, 0.2259], ["N", 0.1667, 0.6667, 0.2398], ["N", 0.3333, 1.0, 0.2398], ["N", 0.1667, 0.1667, 0.2398], ["N", 0.3333, 0.5, 0.2398], ["N", 0.5, 0.8333, 0.2398], ["N", 0.5, 0.3333, 0.2398], ["N", 0.6667, 0.6667, 0.2398], ["N", 0.8333, 1.0, 0.2398], ["N", 0.6667, 0.1667, 0.2398], ["N", 0.8333, 0.5, 0.2398], ["N", 0.0, 0.8333, 0.2398], ["N", 1.0, 0.3333, 0.2398], ["H", 0.3333, 1.0, 0.262], ["H", 0.1667, 0.1667, 0.262], ["H", 0.3333, 0.5, 0.262], ["H", 0.5, 0.8333, 0.262], ["H", 0.6667, 0.6667, 0.262], ["H", 0.6667, 0.1667, 0.262], ["H", 0.8333, 0.5, 0.262], ["H", 0.0, 0.8333, 0.262], ["H", 1.0, 0.3333, 0.262], ["O", 0.4592, 0.9837, 0.6476], ["O", 0.8546, 0.1464, 0.9594], ["Ta", 0.5918, 0.6921, 0.7516], ["O", 0.9124, 0.2043, 0.855], ["Ta", 0.8259, 0.499, 0.6766], ["O", 0.2618, 0.8825, 0.9089], ["Ta", 0.3247, 0.5939, 0.8744], ["O", 0.016, 0.2525, 0.9069], ["O", 0.0288, 0.2082, 0.6956], ["Sm", 0.1508, 0.6801, 0.9336], ["Ta", 0.8019, 0.4861, 0.9326], ["Ta", 0.1723, 0.2359, 0.7279], ["O", 0.8466, 0.1714, 0.7548], ["O", 0.9853, 0.9752, 0.6491], ["O", 0.6361, 0.8249, 0.9622], ["O", 0.0293, 0.0671, 0.7421], ["O", 0.132, 0.5796, 0.7979], ["Ta", 0.4833, 0.3324, 0.6762], ["O", 0.9183, 0.5812, 0.7754], ["O", 0.1567, 0.5389, 0.901], ["O", 0.3623, 0.1721, 0.9586], ["O", 0.6143, 0.7323, 0.793], ["O", 0.1552, 0.3767, 0.6464], ["O", 0.2758, 0.1647, 0.8988], ["Ta", 0.3383, 0.3073, 0.8009], ["O", 0.2342, 0.4004, 0.8019], ["O", 0.6564, 0.4488, 0.6978], ["O", 0.6796, 0.3184, 0.762], ["O", 0.2597, 0.1098, 0.8097], ["O", 0.8791, 0.1774, 0.6498], ["O", 0.9723, 0.5255, 0.9608], ["O", 0.7166, 0.8861, 0.7476], ["O", 0.4746, 0.6603, 0.8461], ["O", 0.0588, 0.0177, 0.8485], ["Sm", 0.4369, 0.3621, 0.9245], ["O", 0.874, 0.8794, 0.6963], ["O", 0.3479, 0.0242, 0.8561], ["Sm", 0.6757, 0.1772, 0.7259], ["O", 0.6673, 0.3624, 0.6495], ["O", 0.1703, 0.9727, 0.6965], ["O", 0.526, 0.4141, 0.7951], ["O", 0.5014, 0.081, 0.9074], ["O", 0.3304, 0.3041, 0.7011], ["O", 0.2802, 0.6918, 0.7482], ["Ta", 0.2562, 0.1259, 0.8597], ["O", 0.497, 0.6843, 0.7131], ["O", 0.173, 0.5172, 0.695], ["Ta", 0.505, 0.6965, 0.936], ["O", 0.7738, 0.4915, 0.819], ["O", 0.1527, 0.2659, 0.9593], ["O", 0.9176, 0.8621, 0.7824], ["O", 0.6841, 0.5929, 0.7499], ["O", 0.4863, 0.9907, 0.9623], ["O", 0.7625, 0.0095, 0.8054], ["O", 0.1862, 0.4285, 0.8586], ["O", 0.9607, 0.9574, 0.962], ["O", 0.4058, 0.5619, 0.7638], ["Ta", 0.3693, 0.0203, 0.9391], ["O", 0.6825, 0.7274, 0.916], ["O", 0.2015, 0.8744, 0.962], ["Ta", 0.0796, 0.9319, 0.8021], ["O", 0.8053, 0.6539, 0.9613], ["O", 0.7184, 0.0321, 0.6987], ["Ta", 0.0037, 0.8413, 0.6774], ["O", 0.3712, 0.6779, 0.6524], ["Ta", 0.9732, 0.5873, 0.8162], ["Ta", 0.3459, 0.8595, 0.7697], ["O", 0.337, 0.6695, 0.9587], ["Ta", 0.8616, 0.8022, 0.9301], ["Ta", 0.4208, 0.9256, 0.8788], ["O", 0.1319, 0.371, 0.7446], ["O", 0.3589, 0.1677, 0.6501], ["Ta", 0.5907, 0.8261, 0.8255], ["O", 0.9755, 0.4831, 0.8487], ["O", 0.353, 0.3064, 0.8449], ["Ta", 0.0258, 0.3565, 0.674], ["O", 0.863, 0.6661, 0.6494], ["O", 0.481, 0.4594, 0.6502], ["O", 0.6802, 0.3533, 0.9601], ["O", 0.4042, 0.5347, 0.9056], ["O", 0.9381, 0.6931, 0.9158], ["O", 0.6539, 0.4574, 0.9099], ["O", 0.5608, 0.9513, 0.8523], ["Ta", 0.8273, 0.002, 0.6741], ["O", 0.9407, 0.9789, 0.9107], ["O", 0.2902, 0.742, 0.8629], ["Ta", 0.3423, 0.9965, 0.6749], ["Ta", 0.0058, 0.3835, 0.8799], ["O", 0.7591, 0.8761, 0.849], ["Ta", 0.3491, 0.6807, 0.6918], ["Ta", 0.2209, 0.5144, 0.7721], ["O", 0.038, 0.7754, 0.8266], ["Ta", 0.9912, 0.1372, 0.9384], ["O", 0.2864, 0.2535, 0.7603], ["O", 0.862, 0.363, 0.696], ["O", 0.9646, 0.4736, 0.6491], ["O", 0.6928, 0.8765, 0.6491], ["O", 0.4872, 0.5292, 0.9592], ["O", 0.4543, 0.7883, 0.9059], ["Ta", 0.8715, 0.032, 0.7675], ["O", 0.9558, 0.6662, 0.6971], ["O", 0.1665, 0.8643, 0.6494], ["O", 0.4782, 0.9993, 0.7489], ["O", 0.4417, 0.8379, 0.8005], ["Ta", 0.7179, 0.4795, 0.7784], ["O", 0.4825, 0.1584, 0.6953], ["O", 0.8808, 0.4092, 0.906], ["Ta", 0.9024, 0.0529, 0.8367], ["O", 0.1936, 0.8909, 0.7774], ["O", 0.0188, 0.1027, 0.8012], ["O", 0.3369, 0.842, 0.6966]]}, "definitions": "The barrier for holes is the channel's valence edge less the insulator's, and that for electrons is the insulator's conduction edge less the channel's. By our own rule, the glass's valence edge passes over one filled level for every 20 anions, which in oxides usually puts it 0.2 to 0.7 eV under the highest, and with nitrogen can put it further. Its conduction edge passes over up to as many empty levels that are spread over fewer than ten atoms.", "run_times": ["r²SCAN and HSE06 on the channel's crystal in our DFT code (4 atoms): 11 s on 16 vCPUs (Intel Xeon).", "melt, quench and vibrations of the glass with PET-MAD, 6 runs (102 atoms): 1,715 to 2,418 s each on 4 vCPUs (AMD EPYC).", "r²SCAN relaxation of the glass in our DFT code, 6 runs (102 atoms): 250 to 516 s each on 16 vCPUs (AMD EPYC, Intel Xeon).", "levels of the glass in our DFT code, once with HSE06 and twice with dielectric-dependent PBE0, 6 runs (102 atoms): 305 to 469 s each on 16 vCPUs (AMD EPYC, Intel Xeon).", "melt and quench of the insulator on the channel with PET-MAD, 10 runs (279 atoms): 1,454 to 2,737 s each on 16 vCPUs (AMD EPYC).", "r²SCAN relaxation of the stack in our DFT code, 10 runs (369 atoms): 457 to 1,137 s each on 16 vCPUs (Intel Xeon)."]}